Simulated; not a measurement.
{"series": "Core levels after adsorption of EtOH on hydroxylated SiO₂", "what_changes": "its form and face", "about": "These values are gathered from the members' own records, and the series may have further members that aren't given here. A pair of members is compared in the methods that have both. The methods disagree on it if two put it in opposite orders, each by more than any stated margin, and it's otherwise too close to tell if one is within that margin. Signs are counted likewise. A percentage is null where the mean size is within the margin. Agreement between methods doesn't show that they're right.", "quantities": [{"quantity": "O 1s binding energy from the clean face's vacuum level, in eV", "methods_and_checks": ["Plane-wave PAW DFT in VASP 6.6.1, as the difference of total energies with and without a core hole, corrected on a surface for the hole's periodic images. Each functional takes the same structure, which r²SCAN+rVV10 in our DFT code relaxed, mostly from a learned potential's proposal. Each element's binding energies are tied to one measured line, so the functionals' agreement on their size shows little, and it's their changes between members that test them. The runs have a frozen core, and on our test molecules r²SCAN's 2p shifts of Al, Si, P and S were on average 6 to 7% larger than all-electron PySCF's, by up to 0.6 eV, and some metals' were off by as large a share or more. A small shift whose initial- and final-state parts nearly cancel can be off by a larger one. A member with unlike atoms of an element gives the sort that its note names. Unless the quantity names an element, that atom can be of another element from one member to the next, as the one that binds comes first. Outside metals each face has its own zero, its vacuum level, so a change of binding energy between faces includes that of their potentials, and spectra wouldn't show it as it stands. Members can differ in their site and coverage, and their own records have the known errors."], "members": [{"member": "α-cristobalite SiO₂(101) with 4.9 single silanols per nm²", "note": "1s of O in EtOH (which has no bond to the surface), bonded to H and C; its sort is unchecked against measurements", "r²SCAN": 538.91, "HSE06": 538.92, "PBEsol": 538.97}, {"member": "amorphous SiO₂ with 4.1 OH per nm²", "note": "1s of O in EtOH (which has no bond to the surface), bonded to H and C; its sort is unchecked against measurements", "r²SCAN": 538.57, "HSE06": 538.55, "PBEsol": 538.58}], "agreement": {"margin": 0.1, "all methods": {"on_each_member's_sign": {"agree": 2, "disagree": 0}, "on_each_pair's_order": {"agree": 1, "disagree": 0}}, "HSE06 against r²SCAN": {"on_each_member's_sign": {"agree": 2, "disagree": 0}, "on_each_pair's_order": {"agree": 1, "disagree": 0}, "mean_difference": -0.005, "mean_absolute_difference_as_percent_of_the_mean_size": 0.0, "mean_absolute_difference_in_changes_between_members_as_percent_of_their_mean_size": 8.8}, "PBEsol against r²SCAN": {"on_each_member's_sign": {"agree": 2, "disagree": 0}, "on_each_pair's_order": {"agree": 1, "disagree": 0}, "mean_difference": 0.035, "mean_absolute_difference_as_percent_of_the_mean_size": 0.0, "mean_absolute_difference_in_changes_between_members_as_percent_of_their_mean_size": 14.7}}}, {"quantity": "shift from free EtOH's O bonded to H and C, in eV", "methods_and_checks": ["Plane-wave PAW DFT in VASP 6.6.1, as the difference of total energies with and without a core hole, corrected on a surface for the hole's periodic images. Each functional takes the same structure, which r²SCAN+rVV10 in our DFT code relaxed, mostly from a learned potential's proposal. Each element's binding energies are tied to one measured line, so the functionals' agreement on their size shows little, and it's their changes between members that test them. The runs have a frozen core, and on our test molecules r²SCAN's 2p shifts of Al, Si, P and S were on average 6 to 7% larger than all-electron PySCF's, by up to 0.6 eV, and some metals' were off by as large a share or more. A small shift whose initial- and final-state parts nearly cancel can be off by a larger one. A member with unlike atoms of an element gives the sort that its note names. Unless the quantity names an element, that atom can be of another element from one member to the next, as the one that binds comes first. Outside metals each face has its own zero, its vacuum level, so a change of binding energy between faces includes that of their potentials, and spectra wouldn't show it as it stands. Members can differ in their site and coverage, and their own records have the known errors."], "members": [{"member": "α-cristobalite SiO₂(101) with 4.9 single silanols per nm²", "note": "1s of O in EtOH (which has no bond to the surface), bonded to H and C; counted from free EtOH's O bonded to H and C; its sort is unchecked against measurements", "r²SCAN": 0.15, "HSE06": 0.16, "PBEsol": 0.14}, {"member": "amorphous SiO₂ with 4.1 OH per nm²", "note": "1s of O in EtOH (which has no bond to the surface), bonded to H and C; counted from free EtOH's O bonded to H and C; its sort is unchecked against measurements", "r²SCAN": -0.2, "HSE06": -0.21, "PBEsol": -0.25}], "agreement": {"margin": 0.1, "all methods": {"on_each_member's_sign": {"agree": 2, "disagree": 0}, "on_each_pair's_order": {"agree": 1, "disagree": 0}}, "HSE06 against r²SCAN": {"on_each_member's_sign": {"agree": 2, "disagree": 0}, "on_each_pair's_order": {"agree": 1, "disagree": 0}, "mean_difference": 0.0, "mean_absolute_difference_as_percent_of_the_mean_size": 5.7, "mean_absolute_difference_in_changes_between_members_as_percent_of_their_mean_size": 5.7}, "PBEsol against r²SCAN": {"on_each_member's_sign": {"agree": 2, "disagree": 0}, "on_each_pair's_order": {"agree": 1, "disagree": 0}, "mean_difference": -0.03, "mean_absolute_difference_as_percent_of_the_mean_size": 17.1, "mean_absolute_difference_in_changes_between_members_as_percent_of_their_mean_size": 11.4}}}, {"quantity": "C 1s binding energy from the clean face's vacuum level, in eV", "methods_and_checks": ["Plane-wave PAW DFT in VASP 6.6.1, as the difference of total energies with and without a core hole, corrected on a surface for the hole's periodic images. Each functional takes the same structure, which r²SCAN+rVV10 in our DFT code relaxed, mostly from a learned potential's proposal. Each element's binding energies are tied to one measured line, so the functionals' agreement on their size shows little, and it's their changes between members that test them. The runs have a frozen core, and on our test molecules r²SCAN's 2p shifts of Al, Si, P and S were on average 6 to 7% larger than all-electron PySCF's, by up to 0.6 eV, and some metals' were off by as large a share or more. A small shift whose initial- and final-state parts nearly cancel can be off by a larger one. A member with unlike atoms of an element gives the sort that its note names. Unless the quantity names an element, that atom can be of another element from one member to the next, as the one that binds comes first. Outside metals each face has its own zero, its vacuum level, so a change of binding energy between faces includes that of their potentials, and spectra wouldn't show it as it stands. Members can differ in their site and coverage, and their own records have the known errors."], "members": [{"member": "α-cristobalite SiO₂(101) with 4.9 single silanols per nm²", "note": "1s of C in EtOH (which has no bond to the surface), bonded to 2 H, O and C; its sort is unchecked against measurements", "r²SCAN": 292.6, "HSE06": 292.64, "PBEsol": 292.57}, {"member": "amorphous SiO₂ with 4.1 OH per nm²", "note": "1s of C in EtOH (which has no bond to the surface), bonded to 2 H, O and C; its sort is unchecked against measurements", "r²SCAN": 292.15, "HSE06": 292.18, "PBEsol": 292.09}], "agreement": {"margin": 0.1, "all methods": {"on_each_member's_sign": {"agree": 2, "disagree": 0}, "on_each_pair's_order": {"agree": 1, "disagree": 0}}, "HSE06 against r²SCAN": {"on_each_member's_sign": {"agree": 2, "disagree": 0}, "on_each_pair's_order": {"agree": 1, "disagree": 0}, "mean_difference": 0.035, "mean_absolute_difference_as_percent_of_the_mean_size": 0.0, "mean_absolute_difference_in_changes_between_members_as_percent_of_their_mean_size": 2.2}, "PBEsol against r²SCAN": {"on_each_member's_sign": {"agree": 2, "disagree": 0}, "on_each_pair's_order": {"agree": 1, "disagree": 0}, "mean_difference": -0.045, "mean_absolute_difference_as_percent_of_the_mean_size": 0.0, "mean_absolute_difference_in_changes_between_members_as_percent_of_their_mean_size": 6.7}}}, {"quantity": "shift from free EtOH's C bonded to 2 H, O and C, in eV", "methods_and_checks": ["Plane-wave PAW DFT in VASP 6.6.1, as the difference of total energies with and without a core hole, corrected on a surface for the hole's periodic images. Each functional takes the same structure, which r²SCAN+rVV10 in our DFT code relaxed, mostly from a learned potential's proposal. Each element's binding energies are tied to one measured line, so the functionals' agreement on their size shows little, and it's their changes between members that test them. The runs have a frozen core, and on our test molecules r²SCAN's 2p shifts of Al, Si, P and S were on average 6 to 7% larger than all-electron PySCF's, by up to 0.6 eV, and some metals' were off by as large a share or more. A small shift whose initial- and final-state parts nearly cancel can be off by a larger one. A member with unlike atoms of an element gives the sort that its note names. Unless the quantity names an element, that atom can be of another element from one member to the next, as the one that binds comes first. Outside metals each face has its own zero, its vacuum level, so a change of binding energy between faces includes that of their potentials, and spectra wouldn't show it as it stands. Members can differ in their site and coverage, and their own records have the known errors."], "members": [{"member": "α-cristobalite SiO₂(101) with 4.9 single silanols per nm²", "note": "1s of C in EtOH (which has no bond to the surface), bonded to 2 H, O and C; counted from free EtOH's C bonded to 2 H, O and C; its sort is unchecked against measurements", "r²SCAN": 0.26, "HSE06": 0.26, "PBEsol": 0.22}, {"member": "amorphous SiO₂ with 4.1 OH per nm²", "note": "1s of C in EtOH (which has no bond to the surface), bonded to 2 H, O and C; counted from free EtOH's C bonded to 2 H, O and C; its sort is unchecked against measurements", "r²SCAN": -0.19, "HSE06": -0.2, "PBEsol": -0.27}], "agreement": {"margin": 0.1, "all methods": {"on_each_member's_sign": {"agree": 2, "disagree": 0}, "on_each_pair's_order": {"agree": 1, "disagree": 0}}, "HSE06 against r²SCAN": {"on_each_member's_sign": {"agree": 2, "disagree": 0}, "on_each_pair's_order": {"agree": 1, "disagree": 0}, "mean_difference": -0.005, "mean_absolute_difference_as_percent_of_the_mean_size": 2.2, "mean_absolute_difference_in_changes_between_members_as_percent_of_their_mean_size": 2.2}, "PBEsol against r²SCAN": {"on_each_member's_sign": {"agree": 2, "disagree": 0}, "on_each_pair's_order": {"agree": 1, "disagree": 0}, "mean_difference": -0.06, "mean_absolute_difference_as_percent_of_the_mean_size": 26.7, "mean_absolute_difference_in_changes_between_members_as_percent_of_their_mean_size": 8.9}}}, {"quantity": "shift from free EtOH's C bonded to 3 H and C, in eV", "methods_and_checks": ["Plane-wave PAW DFT in VASP 6.6.1, as the difference of total energies with and without a core hole, corrected on a surface for the hole's periodic images. Each functional takes the same structure, which r²SCAN+rVV10 in our DFT code relaxed, mostly from a learned potential's proposal. Each element's binding energies are tied to one measured line, so the functionals' agreement on their size shows little, and it's their changes between members that test them. The runs have a frozen core, and on our test molecules r²SCAN's 2p shifts of Al, Si, P and S were on average 6 to 7% larger than all-electron PySCF's, by up to 0.6 eV, and some metals' were off by as large a share or more. A small shift whose initial- and final-state parts nearly cancel can be off by a larger one. A member with unlike atoms of an element gives the sort that its note names. Unless the quantity names an element, that atom can be of another element from one member to the next, as the one that binds comes first. Outside metals each face has its own zero, its vacuum level, so a change of binding energy between faces includes that of their potentials, and spectra wouldn't show it as it stands. Members can differ in their site and coverage, and their own records have the known errors."], "members": [{"member": "α-cristobalite SiO₂(101) with 4.9 single silanols per nm²", "note": "1s of C in EtOH (which has no bond to the surface), bonded to 3 H and C; counted from free EtOH's C bonded to 3 H and C; its sort is unchecked against measurements", "r²SCAN": 0.18, "HSE06": 0.18, "PBEsol": 0.14}, {"member": "amorphous SiO₂ with 4.1 OH per nm²", "note": "1s of C in EtOH (which has no bond to the surface), bonded to 3 H and C; counted from free EtOH's C bonded to 3 H and C; its sort is unchecked against measurements", "r²SCAN": -0.46, "HSE06": -0.46, "PBEsol": -0.53}], "agreement": {"margin": 0.1, "all methods": {"on_each_member's_sign": {"agree": 2, "disagree": 0}, "on_each_pair's_order": {"agree": 1, "disagree": 0}}, "HSE06 against r²SCAN": {"on_each_member's_sign": {"agree": 2, "disagree": 0}, "on_each_pair's_order": {"agree": 1, "disagree": 0}, "mean_difference": 0.0, "mean_absolute_difference_as_percent_of_the_mean_size": 0.0, "mean_absolute_difference_in_changes_between_members_as_percent_of_their_mean_size": 0.0}, "PBEsol against r²SCAN": {"on_each_member's_sign": {"agree": 2, "disagree": 0}, "on_each_pair's_order": {"agree": 1, "disagree": 0}, "mean_difference": -0.055, "mean_absolute_difference_as_percent_of_the_mean_size": 17.2, "mean_absolute_difference_in_changes_between_members_as_percent_of_their_mean_size": 4.7}}}]}